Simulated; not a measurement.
{"formula": "RbAmO2(CO3)", "space_group": "P6_3/mmc", "property": "Bader charges", "method": {"name": "r²SCAN, with Bader's analysis of the density", "program": "our DFT code", "known_error": "In our tests on over 100 crystals, our DFT code's and VASP's mean charges of an element differed by 0.01 e in the median, and by about 0.3 e at most, in perchlorates, where our DFT code's match a calculation with all the electrons."}, "notes": ["Sites are numbered by element in the order of the structure's list, and are given only where an element's atoms differ by 0.05 e or more.", "A Bader charge is not an oxidation state: in a salt it's usually smaller, and in an alloy it also counts how the atoms share the space.", "Our own script averages the atoms' charges, and gives any maximum of the density on a bond between two like atoms of a non-metal or metalloid to those atoms.", "The values leave out spin–orbit coupling.", "The remaining notes are on the crystal's structure and ground state.", "Nearly all the compounds of Am from which the hull is built are copies of like elements' compounds, so a missing competing phase is likelier than usual.", "A partly filled 5f shell has several states in r²SCAN, and a calculation can end in one that is up to 0.1 eV per atom above the lowest, with another gap and another ranking of the magnetic orders. In our tests against measurement, r²SCAN bound trivalent americium too weakly, by about 0.8 eV for each Am atom, and tetravalent by 0.4. So it can make americium divalent where it really isn't.", "r²SCAN puts the filled 5f levels of americium too high and the empty ones too low, so the real gap may be much wider than r²SCAN's, as it was by 1.5 to 2 eV in our tests of three dioxides.", "r²SCAN can choose the wrong magnetic order, or give one to a crystal that really has none."], "caution": "The crystal's structure or ground state is in some doubt; see the notes after the results.", "values": {"mean_charges_e": {"Rb": 0.9, "Am": 2.38, "C": 2.35, "O": -1.13}, "charges_of_unlike_sites_e": {"O1": -0.88, "O2": -1.29}, "mean_basin_volumes_Å3": {"Rb": 24.4, "Am": 15.4, "C": 3.3, "O": 15.5}}, "structure": {"cell": {"a": 5.148, "c": 10.5}, "sites": [["Rb", "2a", 0, 0, 0], ["Am", "2c", "1/3", "2/3", 0.25], ["C", "2d", "1/3", "2/3", 0.75], ["O", "4f", "1/3", "2/3", 0.0787], ["O", "6h", 0.8108, 0.6216, 0.25]], "relaxed_in": "r²SCAN", "starting_structure": "a measured one from the Crystallography Open Database"}, "ground_state": {"method": "r²SCAN", "program": "our DFT code", "energy_above_hull_meV_per_atom": 10, "magnetic_order": "antiferromagnetic", "kind_of_order_is_decided_in_this_method": false}, "notes_on_the_results": {"notes": ["The remaining notes are on the crystal's structure and ground state.", "The ground state's moments on americium are the spins alone, without the orbital moments that spin–orbit coupling brings. The real moments on americium, and their order, may be quite different, or they may vanish.", "The magnetic order is undecided, since the lowest states are too close to rank with confidence.", "The pattern of the opposed spins is in doubt, since the order that was lowest in rougher runs seems to lack a change of structure by which the ground state gained. The gap depends on the order: in r²SCAN and on the same k-points, another state, with a net moment of 4.0 μB per formula unit, has a gap that is 0.11 eV narrower.", "A distortion to a lower symmetry strains the crystal by up to 0.8% and shifts atoms by up to 0.03 Å, which is averaged out in the structure that is given."]}, "run_times": {"this_property": ["Our DFT code, r²SCAN single point with Bader charges (32 atoms, 250 k-points, spin-polarised): 4.0 min on 16 vCPUs (AMD EPYC)."]}}